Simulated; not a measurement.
{"formula": "C6H10N18O2", "space_group": "P-1", "property": "orbital make-up of the electronic states", "method": {"name": "r²SCAN+rVV10, with Löwdin's projections of the states", "program": "our DFT code", "known_error": "In our tests on 61 crystals, our DFT code and VASP agreed within 0.05 eV on a centre and 1 point on a share nine times in ten, but another choice of orbitals often changes a share by 10 to 60% of itself, and typically moves a centre by 0.1 eV, or by 0.3 for an early metal's d and 0.7 for a metal's p."}, "notes": ["Our DFT code projects the states on free atoms' orbitals, made orthogonal by Löwdin's method, and our own script averages over energy, so counts and shares are approximate.", "A shell's centre is the mean energy of the middle 80% of its filled states, over all its element's atoms, and its marks are the means around their 10% and 90% points. Its count includes its share of the bonds, so a formally empty shell has one too.", "Energies are from the valence-band top, and states are counted down to −12 eV. A shell may have gaps between its marks, so its centre is a mean and needn't be a level. Weight in a distant band can pull a mark far out, and the centre too.", "The shares of the highest filled and the lowest empty state are means over any states that are degenerate with them. Those within 0.3 eV can differ, since a flatter band nearby can outweigh that state.", "The rest of the states lies in shells that aren't named, such as most elements' outer s, or in no orbital, as between the atoms.", "The remaining notes are on the crystal's structure and ground state.", "In a crystal of molecules, the gap in r²SCAN+rVV10 was typically 35 to 45% narrower than by G₀W₀ in our tests."], "caution": "Some of these results are doubtful; see the notes after them.", "structure": {"cell": {"a": 6.33, "b": 7.935, "c": 8.364, "alpha": 65.94, "beta": 66.36, "gamma": 74.83}, "sites": [["C", "2i", 0.0131, 0.0973, 0.4581], ["C", "2i", 0.0695, 0.6014, 0.6625], ["C", "2i", 0.4243, 0.9618, 0.9827], ["H", "2i", 0.0876, 0.3286, 0.8039], ["H", "2i", 0.263, 0.4485, 0.2995], ["H", "2i", 0.3464, 0.4247, 0.7199], ["H", "2i", 0.3924, 0.8526, 0.6213], ["H", "2i", 0.4786, 0.8187, 0.4189], ["O", "2i", 0.3648, 0.672, 0.2406], ["N", "2i", 0.1505, 0.3549, 0.3363], ["N", "2i", 0.1603, 0.7642, 0.5856], ["N", "2i", 0.1822, 0.4366, 0.7187], ["N", "2i", 0.2034, 0.1674, 0.4115], ["N", "2i", 0.2056, 0.7743, 0.0087], ["N", "2i", 0.2095, 0.9222, 0.8611], ["N", "2i", 0.3387, 0.7957, 0.0884], ["N", "2i", 0.3427, 0.0392, 0.8409], ["N", "2i", 0.3903, 0.7671, 0.5587]], "relaxed_in": "r²SCAN+rVV10", "starting_structure": "a measured one from the Crystallography Open Database"}, "values": {"filled_shells": {"C 2p": {"electrons_per_atom": 2.0, "centre_eV": -6.26, "lower_mark_eV": -10.4, "upper_mark_eV": -1.6}, "H 1s": {"electrons_per_atom": 0.5, "centre_eV": -8.04, "lower_mark_eV": -10.8, "upper_mark_eV": -4.8}, "O 2p": {"electrons_per_atom": 4.6, "centre_eV": -2.97, "lower_mark_eV": -7.8, "upper_mark_eV": -0.3}, "N 2p": {"electrons_per_atom": 3.2, "centre_eV": -5.19, "lower_mark_eV": -9.9, "upper_mark_eV": -1.1}}, "shares_within_0.3_eV_of_the_valence_band_top_percent": {"O 2p": 50, "N 2p": 35, "C 2p": 13, "the rest": 2}, "shares_within_0.3_eV_of_the_conduction_band_bottom_percent": {"N 2p": 67, "C 2p": 29, "H 1s": 1, "the rest": 3}, "shares_of_the_highest_filled_state_percent": {"N 2p": 43, "O 2p": 43, "C 2p": 12, "the rest": 2}, "shares_of_the_lowest_empty_state_percent": {"N 2p": 65, "C 2p": 30, "H 1s": 1, "the rest": 4}}, "ground_state": {"method": "r²SCAN+rVV10", "program": "our DFT code", "energy_above_hull_meV_per_atom": 364, "magnetic_order": "none"}, "notes_on_the_results": {"notes": ["What a shell has below the lowest energy that is counted, as in the 2s bands of N, O and F, is left out, so its count can be short. That limit may run through a band here, so the marks and centres of C 2p and H 1s may depend on it."]}, "run_times": {"this_property": ["Our DFT code, r²SCAN+rVV10 single point with density of states (36 atoms, 80 k-points, 640-point k-mesh for the density of states): 74 s on 16 vCPUs (AMD EPYC)."]}}